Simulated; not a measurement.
{"formula": "Zr4Cr", "space_group": "I4/m", "property": "magnetic moments under pressure", "method": {"name": "r²SCAN, from cells of slightly less and more volume with the shape and atoms relaxed, at 0 K", "program": "dft", "known_error": "In our tests of r²SCAN on three strongly magnetic metals, the net moment's fall with pressure was within 12% of the measured one in two of them, but three times too small in YFe₂, and in 29 crystals whose d ln m/d ln V was 1 or more, another meta-GGA found no magnetic order in half, and typically differed by a factor of two in the rest."}, "notes": ["The remaining notes are on the crystal's structure and ground state.", "r²SCAN puts the magnetic metals Cr, Fe and Co too low in energy beside many of their compounds, so one that has been made can seem unstable, most of all where that element is among its competing phases.", "r²SCAN can give a metal moments that are too large, or that the real one lacks, and can choose the wrong order."], "caution": "The crystal's structure or ground state is in some doubt; see the notes after the results.", "values": {"log_moment_slope_with_log_volume": 1.61, "hydrostatic_bulk_modulus_GPa": 83.9}, "structure": {"cell": {"a": 8.009, "c": 3.386}, "sites": [["Zr", "8h", 0.2118, 0.4091, 0], ["Cr", "2a", 0, 0, 0]], "relaxed_in": "r²SCAN", "starting_structure": "a calculated one from the Alexandria database"}, "ground_state": {"method": "r²SCAN", "program": "dft", "energy_above_hull_meV_per_atom": 116, "magnetic_order": "antiferromagnetic"}, "notes_on_the_results": {"notes": ["With 2% less and more volume (steps of 0.02 in ln V), and the shape and atoms relaxed, in the same magnetic order, the pressure changes by +1.71 and −1.64 GPa, which is a bulk modulus of 83.9 GPa. Each 1% of volume changes a by 0.44% and c by 0.12%.", "The integral of the spin density's size, which is 1.11 μB per atom, changes by −3.34% when squeezed and by +3.10% when stretched, so d ln m/d ln V is 1.61.", "The remaining notes are on the crystal's structure and ground state.", "In its magnetic order, a distortion strains the crystal by up to 1.5% and shifts atoms by up to 0.03 Å, which is averaged out in the structure that is given."]}, "run_times": {"this_property": ["r²SCAN relaxation in a fixed cell, 11 runs (10 atoms, 486 k-points, spin-polarised): from 67 s (2 steps) to 2.9 min (4 steps) on 16 vCPUs (Intel Xeon), summing to 18 min."]}}